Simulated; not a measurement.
{"formula": "W6MoCr", "space_group": "Cmmm", "property": "magnetic moments under pressure", "method": {"name": "r²SCAN, from cells of slightly less and more volume with the shape and atoms relaxed, at 0 K", "program": "dft", "known_error": "In our tests of r²SCAN on three strongly magnetic metals, the net moment's fall with pressure was within 12% of the measured one in two of them, but three times too small in YFe₂, and in 29 crystals whose d ln m/d ln V was 1 or more, another meta-GGA found no magnetic order in half, and typically differed by a factor of two in the rest."}, "notes": ["The values leave out spin–orbit coupling.", "The remaining notes are on the crystal's structure and ground state.", "r²SCAN puts the magnetic metals Cr, Fe and Co too low in energy beside many of their compounds, so one that has been made can seem unstable, most of all where that element is among its competing phases."], "caution": "The crystal's structure or ground state is in some doubt; see the notes after the results.", "structure": {"cell": {"a": 6.266, "b": 8.87, "c": 4.431}, "sites": [["W", "4e", 0.25, 0.25, 0], ["W", "4h", 0.2538, 0, 0.5], ["W", "4j", 0, 0.2513, 0.5], ["Mo", "2a", 0, 0, 0], ["Cr", "2b", 0.5, 0, 0]], "relaxed_in": "r²SCAN", "starting_structure": "a calculated one from the Alexandria database"}, "values": {"log_moment_slope_with_log_volume": null, "hydrostatic_bulk_modulus_GPa": 300}, "ground_state": {"method": "r²SCAN", "program": "dft", "energy_above_hull_meV_per_atom": 72, "magnetic_order": "ferromagnetic", "kind_of_order_is_decided_in_this_method": false}, "notes_on_the_results": {"notes": ["With 2% less and more volume (steps of 0.02 in ln V), and the shape and atoms relaxed, in the same magnetic order, the pressure changes by +6.24 and −5.75 GPa, which is a bulk modulus of 300 GPa. Each 1% of volume changes a by 0.34%, b by 0.33% and c by 0.33%.", "The moments are lost when squeezed, so no slope is given. From the squeezed cell to the stretched one, the integral of the spin density's size is 0.000, 0.129 and 0.182 μB per atom.", "The remaining notes are on the crystal's structure and ground state.", "The magnetic order is undecided, since the lowest states are too close to rank with confidence. DFT often gives a metal weak moments that the real one lacks, so this one's may not be real."]}, "run_times": {"this_property": ["r²SCAN relaxation in a fixed cell, 7 runs (8 atoms, 720 k-points, spin-polarised): from 22 s (1 step) to 92 s (5 steps) on 16 vCPUs (Intel Xeon), summing to 5.4 min."]}}